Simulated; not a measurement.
{"formula": "Hf3Rh5", "space_group": "Cmmm", "property": "Bader charges", "method": {"name": "r²SCAN, with Bader's analysis of the density", "program": "our DFT code", "known_error": "In our tests on over 100 crystals, our DFT code's and VASP's mean charges of an element differed by 0.01 e in the median, and by about 0.3 e at most, in perchlorates, where our DFT code's match a calculation with all the electrons."}, "notes": ["Sites are numbered by element in the order of the structure's list, and are given only where an element's atoms differ by 0.05 e or more.", "A Bader charge is not an oxidation state: in a salt it's usually smaller, and in an alloy it also counts how the atoms share the space.", "Our own script averages the atoms' charges, and gives any maximum of the density on a bond between two like atoms of a non-metal or metalloid to those atoms.", "Electrons between the atoms, as in an electride, count as an atom's unless the density has a maximum there.", "The values leave out spin–orbit coupling."], "structure": {"cell": {"a": 7.179, "b": 8.466, "c": 4.243}, "sites": [["Hf", "2a", 0, 0, 0], ["Hf", "4j", 0, 0.2931, 0.5], ["Rh", "2b", 0.5, 0, 0], ["Rh", "4e", 0.25, 0.25, 0], ["Rh", "4h", 0.2146, 0, 0.5]], "relaxed_in": "r²SCAN", "starting_structure": "a calculated one from the Alexandria database"}, "values": {"mean_charges_e": {"Hf": 1.71, "Rh": -1.03}, "charges_of_unlike_sites_e": {"Rh1": -0.7, "Rh2": -1.07, "Rh3": -1.15}, "mean_basin_volumes_Å3": {"Hf": 12.4, "Rh": 18.3}}, "ground_state": {"method": "r²SCAN", "program": "our DFT code", "energy_above_hull_meV_per_atom": 8, "magnetic_order": "none"}, "notes_on_the_results": {"notes": ["The remaining notes are on the crystal's structure and ground state.", "The crystal lies 8 meV per atom above another structure of this formula, a measured one (COD 1523697) in space group Pbam."]}, "run_times": {"this_property": ["Our DFT code, r²SCAN single point with Bader charges (8 atoms, 686 k-points): 58 s on 4 vCPUs (Intel Xeon)."]}}